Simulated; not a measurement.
{"formula": "Ba4Ga2O7", "space_group": "P2_1/c", "property": "point defect", "of": {"defect": "F on O's site", "site": ["O", "4e", 0.0064, 0.6559, 0.1816]}, "method": {"name": "HSE06 supercell at one k-point, with the atoms held where r²SCAN left them after a search in PBEsol, and corrected for its size", "program": "VASP 6.6.1, with our DFT code for the band gap and the permittivities, and pydefect 0.10.1 for the correction", "known_error": "Twenty donors' levels were 0.13 eV from measured ones on average, but the eight deeper than 0.1 eV were 0.3 off and the worst 1.2."}, "notes": ["The remaining notes are on the crystal's structure and ground state.", "The gap in r²SCAN is typically 20 to 30% too narrow, by our tests."], "caution": "Some of these results are doubtful; see the notes after them.", "values": {"host_band_gap_eV": 5.04, "stable_charges": null, "transition_levels": [{"charges": "+1/-1", "above_valence_band_eV": null, "below_conduction_band_eV": null}]}, "structure": {"cell": {"a": 17.72, "b": 10.683, "c": 7.293, "beta": 98.77}, "sites": [["Ba", "4e", 0.0773, 0.0841, 0.6754], ["Ba", "4e", 0.0964, 0.7144, 0.5066], ["Ba", "4e", 0.2452, 0.2142, 0.9566], ["Ba", "4e", 0.2503, 0.5452, 0.7945], ["Ba", "4e", 0.4043, 0.7365, 0.5486], ["Ba", "4e", 0.4194, 0.1044, 0.6696], ["Ga", "4e", 0.0661, 0.0737, 0.2036], ["Ga", "4e", 0.2652, 0.5599, 0.299], ["Ga", "4e", 0.4106, 0.071, 0.187], ["O", "2a", 0, 0, 0], ["O", "4e", 0.0064, 0.6559, 0.1816], ["O", "4e", 0.1001, 0.5682, 0.8381], ["O", "4e", 0.1418, 0.1848, 0.1793], ["O", "4e", 0.1827, 0.5344, 0.4186], ["O", "4e", 0.2609, 0.0613, 0.6176], ["O", "4e", 0.2842, 0.7196, 0.2319], ["O", "4e", 0.3445, 0.1773, 0.2837], ["O", "4e", 0.3524, 0.0023, 0.9682], ["O", "4e", 0.4254, 0.5638, 0.8481], ["O", "4e", 0.4946, 0.1603, 0.1497]], "relaxed_in": "r²SCAN", "starting_structure": "a measured one from the Crystallography Open Database"}, "ground_state": {"method": "r²SCAN", "program": "our DFT code", "energy_above_hull_meV_per_atom": 0, "magnetic_order": "none"}, "notes_on_the_results": {"notes": ["Charges from +1 to −1 were calculated, in a supercell of 156 atoms whose images lie 12.9 Å apart. There, at one mean-value k-point, away from Γ, VASP relaxed 13 defect structures with PBEsol, and then, with r²SCAN, the best at each charge that the defect held. A relaxation stops, often at its first step in the second functional, once it is predicted to gain under 4 meV more in the first or 8 meV in the second, and that gain is counted. One that runs out of steps may have up to 50 meV left. The size correction (after Kumagai and Oba) uses a static permittivity taken as 22 to 23 by axis. In our DFT code's perturbation theory with r²SCAN a polar vibration is too near zero in frequency to fix the permittivity, and that vibration is taken as real and very soft. Of three sites it is on the one that is lowest at a charge of +1, by 0.19 and 0.52 eV in PBEsol. Its other charges were started only there, and on another site its levels may differ. Of the eleven sites that O has, only three were calculated.", "VASP then ran HSE06 on four of the defect's structures and on the perfect cell, with the atoms held. Those are the states that were stable in r²SCAN or might become so, and the hybrid hasn't tested any other charge. The valence-band top is the perfect cell's highest level, moved by r²SCAN's step from its k-point to the true top, and the gap of 5.0 eV is HSE06's by our DFT code.", "As the Fermi level rises through the gap, the defect's charge seems to go from +1 to −1. (+1/−1) isn't settled: at a charge of 0, the study in r²SCAN, with self-interaction taken out, traps its electron, and the hybrid binds it less than that study does, and by under 0.6 eV if at all, on a structure from that study. Whatever that state's energy, the charges +1 and −1 cross 4.00 eV above the valence-band top and 1.04 eV below the conduction-band bottom, so the donor level is at least that deep. The charge of −1 may not be stable at all, since the state at a charge of 0 may lie lower.", "Counting from the valence-band top, the study from r²SCAN's energies, in the same gap, has (+1/−1) at 3.94 eV.", "At a charge of +1, it has 4 Ba at 2.62 to 2.76 Å, 1 Ga at 2.76 Å and 3 O at 2.89 to 3.16 Å, where O had 1 Ga at 1.86 Å, 4 Ba at 2.59 to 2.90 Å and 3 O at 2.87 to 3.04 Å, and one Ga atom has moved 0.9 Å away from the defect's site. At a charge of −1, it has 1 Ga at 2.24 Å, 3 Ba at 2.43 to 2.66 Å and 2 O at 2.54 to 2.70 Å, where O had 1 Ga at 1.86 Å and 2 Ba at 2.59 to 2.72 Å (of which 1 Ga is now 3.88 Å away), and lies 2.6 Å off the site.", "These further numbers aren't settled. A state at a charge of 0 isn't counted, since a carrier is bound less than in r²SCAN with its self-interaction taken out. If it is counted, then by HSE06's own states, at +1, 0 and −1, the metastable (+1/0) lies 0.49 eV below the conduction-band bottom.", "At a charge of −1 it has moved so far that it is really an interstitial beside a vacancy. Only the nearest neighbours are listed, so longer bonds may be left out.", "HSE06 often makes so wide a gap too narrow, by a few tenths of an eV or, in the widest, by over 2 eV, so levels may lie further from one edge or both than is given, and one just inside the true gap may be missed."]}, "run_times": {"this_property": ["Our DFT code, r²SCAN single point (78 atoms, 12 k-points): 63 s on 4 vCPUs (Intel Xeon 6975P-C).", "Our DFT code, HSE06 single point with band energies (78 atoms, 4 k-points, bands at 1 k-point): 11 min on 32 vCPUs (AMD EPYC).", "Our DFT code, r²SCAN single point with band energies (78 atoms, 16 k-points, bands at 4 k-points): 1.9 min on 16 vCPUs (Intel Xeon).", "Our DFT code, r²SCAN DFPT Γ-point phonons, permittivity and Born charges with their ground state (78 atoms, 12 k-points, further k-points of its own for the field's response): 18 min on 16 vCPUs (AMD EPYC).", "pydefect, finite-size charge corrections, 20 runs: 2 to 4 s each on 4 vCPUs, summing to 56 s.", "Its runs, timed or not, include those on the perfect crystal, and the semilocal search for the defect's structures."]}}